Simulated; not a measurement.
{"formula": "La6GeP2Te3", "space_group": "C2/m", "property": "orbital make-up of the electronic states", "method": {"name": "r²SCAN+rVV10, with Löwdin's projections of the states", "program": "our DFT code", "known_error": "In our tests on 61 crystals, our DFT code and VASP agreed within 0.05 eV on a centre and 1 point on a share nine times in ten, but another choice of orbitals often changes a share by 10 to 60% of itself, and typically moves a centre by 0.1 eV, or by 0.3 for an early metal's d and 0.7 for a metal's p."}, "notes": ["Our DFT code projects the states on free atoms' orbitals, made orthogonal by Löwdin's method, and our own script averages over energy, so counts and shares are approximate.", "A shell's centre is the mean energy of the middle 80% of its filled states, over all its element's atoms, and its marks are the means around their 10% and 90% points. Its count includes its share of the bonds, so a formally empty shell has one too.", "Energies are from the Fermi level, and states are counted down to −12 eV, or −17 for La 5d, Ge 4s, Ge 4p, P 3p, Te 5s and Te 5p. A shell may have gaps between its marks, so its centre is a mean and needn't be a level. Weight in a distant band can pull a mark far out, and the centre too.", "Densities of states are of both spins, and are converged to about 5%, except beside narrow peaks and in dips. Those at the Fermi level are averaged over about 0.1 eV, so beside a steep edge they take in its tail.", "The rest of the states lies in shells that aren't named, such as most elements' outer s, or in no orbital, as between the atoms. Most metals' empty p shells aren't projected on, so their neighbours' counts and shares take in part of that weight.", "The d shell of La is wide enough to take in part of the neighbours' states, so its weight in the filled states and at the Fermi level can be too high.", "The f shell of La is empty in the free atom, so its count is mixed in from other states, and its weight in the filled states and at the Fermi level depends much on the projection.", "These states are calculated without spin–orbit coupling, which would split Te 5p."], "values": {"filled_shells": {"La 5d": {"electrons_per_atom": 2.0, "centre_eV": null, "lower_mark_eV": null, "upper_mark_eV": -0.6}, "La 4f": {"electrons_per_atom": 0.2, "centre_eV": -2.12, "lower_mark_eV": -5.0, "upper_mark_eV": -0.4}, "Ge 4s": {"electrons_per_atom": 1.3, "centre_eV": -7.61, "lower_mark_eV": -7.7, "upper_mark_eV": -7.1}, "Ge 4p": {"electrons_per_atom": 3.0, "centre_eV": -1.3, "lower_mark_eV": -2.1, "upper_mark_eV": -1.0}, "P 3p": {"electrons_per_atom": 3.8, "centre_eV": -2.57, "lower_mark_eV": -3.5, "upper_mark_eV": -2.2}, "Te 5s": {"electrons_per_atom": 1.6, "centre_eV": -11.76, "lower_mark_eV": -11.9, "upper_mark_eV": -11.6}, "Te 5p": {"electrons_per_atom": 4.4, "centre_eV": -3.48, "lower_mark_eV": -4.3, "upper_mark_eV": -2.4}}, "states_at_the_fermi_level_per_eV_per_atom": 0.4, "mean_states_per_eV_per_atom_in_ranges_from_the_fermi_level": {"−1.5 to 0 eV": 0.41, "−0.3 to 0 eV": 0.31, "0 to 0.3 eV": 0.42, "0 to 1.5 eV": 0.72}, "shares_at_the_fermi_level_percent": {"La 5d": 76, "La 4f": 10, "Te 5p": 5, "Ge 4p": 3, "P 3p": 2, "the rest": 4}, "states_at_the_fermi_level_per_eV_per_atom_of_its_element": {"La 5d": 0.6, "La 4f": 0.076, "Ge 4s": 0.002, "Ge 4p": 0.14, "P 3p": 0.054, "Te 5s": 0.002, "Te 5p": 0.073}}, "structure": {"cell": {"a": 19.544, "b": 4.402, "c": 8.998, "beta": 105.1}, "sites": [["La", "4i", 0.1611, 0, 0.1015], ["La", "4i", 0.1737, 0, 0.5657], ["La", "4i", 0.4931, 0, 0.7634], ["Ge", "2a", 0, 0, 0], ["P", "4i", 0.3321, 0, 0.6646], ["Te", "2c", 0, 0, 0.5], ["Te", "4i", 0.3334, 0, 0.1677]], "relaxed_in": "r²SCAN+rVV10", "starting_structure": "a calculated one from the Alexandria database"}, "ground_state": {"method": "r²SCAN+rVV10", "program": "our DFT code", "energy_above_hull_meV_per_atom": 2, "magnetic_order": "none"}, "notes_on_the_results": {"notes": ["Part of La 5d lies far down, among the s bands, which pull its lower mark down to −8.0 eV, and can pull its centre too, which comes out at −2.77 eV, so neither is given as a value.", "Within 1.5 eV of the Fermi level the density of states, per eV and atom and averaged over about 0.1 eV, is highest (1.53) at the upper end of that range. Within 1.5 eV of the Fermi level it is lowest (0.088) at −0.75 eV."]}, "run_times": {"this_property": ["Our DFT code, r²SCAN+rVV10 single point with density of states (12 atoms, 256 k-points, 1,800-point k-mesh for the density of states): 1.8 min on 16 vCPUs (AMD EPYC)."]}}